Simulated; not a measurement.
{"formula": "Ru2HfSn", "space_group": "Fm-3m", "property": "formation and cohesive energy", "units": {"formation energy": "eV per atom", "cohesive energy": "eV per atom"}, "notes": ["These energies are for 0 K, without zero-point motion, and without spin–orbit coupling unless their method names it.", "The starting structure is a calculated one from the Materials Project, with 4 atoms in the primitive cell.", "A method without structure_from relaxed the crystal itself. Its time sums all of its runs on this crystal, with any search of magnetic orders. A method with structure_from starts from that ground state, whose runs its time leaves out, and so does one with relaxed_again_from, which then relaxes the crystal by its own method. Runs on elements and free atoms, which many crystals share, are mostly left out too. Machines differ, so like runs' times can differ severalfold. K-points are counted before symmetry."], "notes_on_several_methods": [{"methods": ["r²SCAN", "r²SCAN+D3", "r²SCAN+D4", "r²SCAN, corrected for spin–orbit coupling"], "note": "r²SCAN puts grey tin, the reference for Sn, too far below white tin, so a metal's formation energy can be about 0.1 eV too high for each Sn atom."}, {"methods": ["r²SCAN in our DFT code", "r²SCAN in VASP 6.6.1", "r²SCAN+rVV10", "r²SCAN+rVV10, corrected for spin–orbit coupling", "r²SCAN, corrected for spin–orbit coupling"], "note": "In tests, the formation energies of hafnium's oxides and nitrides differed by up to 0.07 eV per atom between programs that used the same functional."}], "calculated": {"learned potentials": [{"method": "MACE-MPA-0 (a learned potential that was trained on PBE), at its own relaxed structure and not DFT's", "program": "UPET 0.3.1; MACE 0.3.16; ASE 3.30", "values": {"formation energy": -0.641}, "vCPU_hours": 0.27, "longest_run": "The learned potentials MACE-MPA-0, PET-MAD, PET-OMat and PET-OMATPES, relaxation in each (2 atoms): 31 s on 4 vCPUs (AMD EPYC)", "time_is_shared_with": ["PET-MAD", "PET-OMATPES", "PET-OMat"]}, {"method": "PET-MAD (a learned potential that was trained on r²SCAN), at its own relaxed structure and not DFT's", "program": "UPET 0.3.1; MACE 0.3.16; ASE 3.30", "values": {"formation energy": -0.685}, "vCPU_hours": 0.27, "longest_run": "The learned potentials MACE-MPA-0, PET-MAD, PET-OMat and PET-OMATPES, relaxation in each (2 atoms): 31 s on 4 vCPUs (AMD EPYC)", "time_is_shared_with": ["PET-OMATPES", "PET-OMat", "MACE-MPA-0"]}, {"method": "PET-OMat (a learned potential that was trained on PBE), at its own relaxed structure and not DFT's", "program": "UPET 0.3.1; MACE 0.3.16; ASE 3.30", "values": {"formation energy": -0.602}, "vCPU_hours": 0.27, "longest_run": "The learned potentials MACE-MPA-0, PET-MAD, PET-OMat and PET-OMATPES, relaxation in each (2 atoms): 31 s on 4 vCPUs (AMD EPYC)", "time_is_shared_with": ["PET-MAD", "PET-OMATPES", "MACE-MPA-0"]}, {"method": "PET-OMATPES (a learned potential that was trained on r²SCAN), at its own relaxed structure and not DFT's", "program": "UPET 0.3.1; MACE 0.3.16; ASE 3.30", "values": {"formation energy": -0.697}, "vCPU_hours": 0.27, "longest_run": "The learned potentials MACE-MPA-0, PET-MAD, PET-OMat and PET-OMATPES, relaxation in each (2 atoms): 31 s on 4 vCPUs (AMD EPYC)", "time_is_shared_with": ["PET-MAD", "PET-OMat", "MACE-MPA-0"]}], "the local density approximation": [{"method": "LDA", "program": "our DFT code", "notes": ["Its PAW files were made for PBE, and in tests two programs' LDA formation energies typically differed by 0.01 eV per atom, and by 0.02 in oxides."], "values": {"formation energy": -0.619}, "vCPU_hours": 0.073, "longest_run": "Our DFT code, LDA single point with band energies (4 atoms, 9×9×9 k-mesh, bands at 376 k-points): 12 s on 4 vCPUs (Intel Xeon)"}], "GGAs": [{"method": "AM05", "program": "VASP 6.6.1", "values": {"formation energy": -0.629}}, {"method": "BLYP", "program": "our DFT code", "values": {"formation energy": -0.476}, "vCPU_hours": 0.076, "longest_run": "Our DFT code, BLYP relaxation (4 atoms, 15×15×15 k-mesh, 4 steps): 9 s on 4 vCPUs (AMD EPYC)"}, {"method": "PBE", "program": "VASP 6.6.1", "values": {"formation energy": -0.593}}, {"method": "PBE", "program": "our DFT code", "values": {"formation energy": -0.587}, "vCPU_hours": 0.088, "longest_run": "Our DFT code, PBE relaxation (4 atoms, 15×15×15 k-mesh, 3 steps): 15 s on 4 vCPUs (Intel Xeon)"}, {"method": "PBEsol", "program": "our DFT code", "values": {"formation energy": -0.617}, "vCPU_hours": 0.094, "longest_run": "Our DFT code, PBEsol relaxation (4 atoms, 15×15×15 k-mesh, 4 steps): 16 s on 4 vCPUs (Intel Xeon)"}, {"method": "PBEsol", "program": "VASP 6.6.1", "values": {"formation energy": -0.623}}, {"method": "revPBE", "program": "our DFT code", "values": {"formation energy": -0.573}, "vCPU_hours": 0.096, "longest_run": "Our DFT code, revPBE relaxation (4 atoms, 15×15×15 k-mesh, 2 steps): 12 s on 4 vCPUs (AMD EPYC)"}, {"method": "RPBE", "program": "our DFT code", "values": {"formation energy": -0.568}, "vCPU_hours": 0.071, "longest_run": "Our DFT code, RPBE relaxation (4 atoms, 8×8×8 k-mesh, 5 steps): 10 s on 4 vCPUs (Intel Xeon)"}], "GGAs with dispersion forces": [{"method": "BEEF-vdW", "program": "VASP 6.6.1", "values": {"formation energy": -0.618}}, {"method": "optB86b-vdW", "program": "VASP 6.6.1", "values": {"formation energy": -0.616}}, {"method": "optB88-vdW", "program": "VASP 6.6.1", "values": {"formation energy": -0.591}}, {"method": "PBE+D3", "program": "our DFT code", "values": {"formation energy": -0.643}, "vCPU_hours": 0.088, "longest_run": "Our DFT code, PBE+D3 relaxation (4 atoms, 15×15×15 k-mesh, 4 steps): 18 s on 4 vCPUs (Intel Xeon)"}, {"method": "rev-vdW-DF2", "program": "VASP 6.6.1", "values": {"formation energy": -0.608}}, {"method": "revPBE+D3", "program": "our DFT code", "values": {"formation energy": -0.672}, "vCPU_hours": 0.074, "longest_run": "Our DFT code, revPBE+D3 single point with band energies (4 atoms, 9×9×9 k-mesh, bands at 376 k-points): 9 s on 4 vCPUs (AMD EPYC)"}, {"method": "rVV10", "program": "VASP 6.6.1", "values": {"formation energy": -0.562}}, {"method": "vdW-DF-cx", "program": "VASP 6.6.1", "values": {"formation energy": -0.626}}, {"method": "vdW-DF2", "program": "VASP 6.6.1", "values": {"formation energy": -0.46}}, {"method": "vdW-DF3-opt2", "program": "VASP 6.6.1", "values": {"formation energy": -0.607}}, {"method": "BEEF-vdW, with its ensemble's spread", "program": "VASP 6.6.1", "relaxed_again_from": "r²SCAN", "uncertainty_of_the_calculation": {"formation energy": 0.09}, "values": {"formation energy": -0.618}}], "meta-GGAs": [{"method": "LAK", "program": "VASP 6.6.1", "values": {"formation energy": -0.68}}, {"method": "MS2", "program": "VASP 6.6.1", "values": {"formation energy": -0.73}}, {"method": "OFR2", "program": "VASP 6.6.1", "notes": ["In our tests this functional took one or more elements, which it isn't run on, to energies that seem too low by over 0.1 eV per atom. A compound could do the same."], "values": {"formation energy": -0.622}}, {"method": "r²SCAN", "program": "our DFT code", "values": {"formation energy": -0.683, "cohesive energy": 6.24}, "vCPU_hours": 0.1, "longest_run": "Our DFT code, r²SCAN relaxation (4 atoms, 8×8×8 k-mesh, 5 steps): 14 s on 4 vCPUs (AMD EPYC)"}, {"method": "r²SCAN", "program": "VASP 6.6.1", "values": {"formation energy": -0.691, "cohesive energy": 6.25}}, {"method": "r²SCAN", "program": "ABINIT 10.8.3", "values": {"formation energy": -0.702}}, {"method": "r²SCAN+D3", "program": "our DFT code", "values": {"formation energy": -0.717}, "vCPU_hours": 0.079, "longest_run": "Our DFT code, r²SCAN+D3 single point (4 atoms, 8×8×8 k-mesh, spin-polarised, light settings): 9 s on 4 vCPUs (AMD EPYC)"}, {"method": "r²SCAN+D4", "program": "our DFT code", "values": {"formation energy": -0.698}, "vCPU_hours": 0.093, "longest_run": "Our DFT code, r²SCAN+D4 relaxation (4 atoms, 15×15×15 k-mesh, 3 steps): 15 s on 4 vCPUs (Intel Xeon)"}, {"method": "r²SCAN+rVV10", "program": "our DFT code", "values": {"formation energy": -0.711, "cohesive energy": 6.6}, "vCPU_hours": 0.11, "longest_run": "Our DFT code, r²SCAN+rVV10 single point with band energies (4 atoms, 9×9×9 k-mesh, bands at 132 k-points): 11 s on 4 vCPUs (Intel Xeon)"}, {"method": "SCAN", "program": "VASP 6.6.1", "values": {"formation energy": -0.718}}, {"method": "r²SCAN+rVV10, corrected for spin–orbit coupling", "program": "our DFT code", "structure_from": "r²SCAN+rVV10", "spin_orbit_shift_from": {"formation energy": "r²SCAN+rVV10+SOC in our DFT code", "cohesive energy": "r²SCAN+rVV10+SOC in our DFT code"}, "values": {"formation energy": -0.712}, "vCPU_hours": 0.062, "longest_run": "Our DFT code, r²SCAN+rVV10+SOC single point with band energies (4 atoms, 13×13×13 k-mesh, bands at 7 k-points): 8 s on 16 vCPUs (Intel Xeon)"}, {"method": "r²SCAN, corrected for spin–orbit coupling", "program": "our DFT code", "structure_from": "r²SCAN", "spin_orbit_shift_from": {"formation energy": "r²SCAN+SOC in our DFT code", "cohesive energy": "r²SCAN+SOC in our DFT code"}, "values": {"formation energy": -0.685}, "vCPU_hours": 0.047, "longest_run": "Our DFT code, r²SCAN+SOC single point with band energies (4 atoms, 13×13×13 k-mesh, bands at 7 k-points): 14 s on 4 vCPUs (Intel Xeon)"}], "hybrid functionals": [{"method": "B3LYP", "program": "our DFT code", "values": {"formation energy": -0.762}, "vCPU_hours": 1.0, "longest_run": "Our DFT code, B3LYP single point (4 atoms, 7×7×7 k-mesh): 66 s on 16 vCPUs (Intel Xeon)"}, {"method": "HSE06", "program": "our DFT code", "values": {"formation energy": -0.876}, "vCPU_hours": 0.6, "longest_run": "Our DFT code, HSE06 single point (4 atoms, 7×7×7 k-mesh, spin-polarised): 49 s on 16 vCPUs (AMD EPYC)"}, {"method": "HSE06", "program": "VASP 6.6.1", "values": {"formation energy": -0.88}}, {"method": "HSE06+D3", "program": "our DFT code", "values": {"formation energy": -0.986}, "vCPU_hours": 0.74, "longest_run": "Our DFT code, HSE06+D3 single point (4 atoms, 7×7×7 k-mesh, spin-polarised): 61 s on 16 vCPUs (Intel Xeon)"}, {"method": "HSEsol", "program": "our DFT code", "values": {"formation energy": -0.893}, "vCPU_hours": 2.2, "longest_run": "Our DFT code, HSEsol single point (4 atoms, 7×7×7 k-mesh, spin-polarised): 2.3 min on 16 vCPUs (Intel Xeon)"}, {"method": "PBE0", "program": "our DFT code", "values": {"formation energy": -0.924}, "vCPU_hours": 0.66, "longest_run": "Our DFT code, PBE0 single point (4 atoms, 7×7×7 k-mesh, spin-polarised): 58 s on 16 vCPUs (AMD EPYC)"}, {"method": "r²SCAN0", "program": "our DFT code", "values": {"formation energy": -0.997}, "vCPU_hours": 0.69, "longest_run": "Our DFT code, r²SCAN0 single point (4 atoms, 7×7×7 k-mesh, spin-polarised): 55 s on 16 vCPUs (Intel Xeon)"}, {"method": "r²SCANh", "program": "our DFT code", "values": {"formation energy": -0.806}, "vCPU_hours": 0.72, "longest_run": "Our DFT code, r²SCANh relaxation (4 atoms, 7×7×7 k-mesh, 5 steps): 44 s on 16 vCPUs (Intel Xeon)"}, {"method": "HSE06, corrected for spin–orbit coupling", "program": "our DFT code", "structure_from": "HSE06", "spin_orbit_shift_from": {"formation energy": "r²SCAN+SOC in our DFT code"}, "values": {"formation energy": -0.877}, "vCPU_hours": 1.6, "longest_run": "Our DFT code, HSE06+SOC single point (4 atoms, 6×6×6 k-mesh): 2.4 min on 16 vCPUs (Intel Xeon)"}], "the RPA": [{"method": "RPA", "program": "VASP 6.6.1", "structure_from": "r²SCAN", "qualified_as": {"formation energy": "from white Sn"}, "uncertainty_of_the_calculation": {"formation energy": 0.03, "cohesive energy": 0.15}, "notes": ["The RPA's orbitals, r²SCAN's and not PBEsol's, were chosen here partly because they matched measured energies and volumes slightly better, in tests that may have included this crystal."], "values": {"formation energy": -0.73, "cohesive energy": 6.42}}]}, "without_a_value": [{"methods": ["revTPSS in VASP"], "why": "Our set-up doesn't run it."}, {"methods": ["r²SCAN-L in VASP"], "why": "Our set-up doesn't run it."}, {"methods": ["AFQMC on cohesion, on r²SCAN in our DFT code"], "why": "Our set-up doesn't run it: AFQMC isn't set up for Hf, for want of an atomic dataset with which its Hartree–Fock and RPA parts are known to be sound."}, {"methods": ["diffusion Monte Carlo on cohesion, on r²SCAN in our DFT code"], "why": "Our set-up doesn't run it: This tool has no energy for a free atom of Hf."}]}